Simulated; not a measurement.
{"formula": "LaMn2O5", "space_group": "Pbam", "property": "surface energy and band edges", "of": {"face": "(0 1 0)", "terminations": ["Mn, with O at 0.76 Å beneath it as cut", "La, with 2 O at 0.28 Å beneath it as cut"]}, "method": {"name": "r²SCAN+U (U = 1.7 eV on Mn) on a slab", "program": "dft"}, "notes": ["The cut breaks 9.1 La–O (2.41 to 2.49 Å) and 9.1 Mn–O (1.91 to 1.93 Å) bonds per nm², for the two new faces together.", "The slab's two sides differ, so its energy and stress are their means, and any pair of numbers is in the order of the terminations.", "With a U, the d or f electrons at a face may have several states, and no other was sought.", "The slab is bare and stoichiometric. A learned potential (PET-OMat) chose its cut.", "The remaining notes are on the crystal's structure and ground state.", "In our tests on oxides, the gap in r²SCAN with a U missed measured ones by 0.5 eV on average, and was about as often too wide as too narrow.", "r²SCAN+U can choose the wrong magnetic order, or give one to a crystal that really has none."], "caution": "Some of these results are doubtful; see the notes after them.", "structure": {"cell": {"a": 7.695, "b": 8.715, "c": 5.744}, "sites": [["La", "4g", 0.1462, 0.3268, 0], ["Mn", "4e", 0, 0, 0.2594], ["Mn", "4h", 0.0886, 0.6485, 0.5], ["O", "4f", 0, 0.5, 0.281], ["O", "4g", 0.1524, 0.0499, 0], ["O", "4h", 0.1507, 0.061, 0.5], ["O", "8i", 0.0942, 0.7946, 0.2524]], "relaxed_in": "r²SCAN+U (U = 1.7 eV on Mn)", "starting_structure": "a calculated one from the Materials Project", "slab": {"atoms": 128, "thickness_A": 34.9, "surface_cell": {"a": 5.74, "b": 7.69, "gamma": 90.0}}}, "values": {"mean_surface_energy_J_per_m2": null, "ionisation_energy_eV": null, "electron_affinity_eV": null}, "ground_state": {"method": "r²SCAN+U", "program": "dft", "energy_above_hull_meV_per_atom": 0, "magnetic_order": "antiferromagnetic"}, "notes_on_the_results": {"notes": ["As cut, the slab has an electric field inside, from a polar cut or from charge that passes between its sides, and it wasn't relaxed. Another termination of this face needn't have one. Such a field tilts a slab's levels, and makes its energy depend on its thickness. So its figures are unreliable, and none is given as a value."], "on_the_method": {"known_error": "None applies, since it gives no value."}}, "run_times": {"this_property": ["The learned potential PET-OMat, first guess at the structure, which DFT may not use (64 atoms): 9 s on 4 vCPUs (AMD EPYC).", "The learned potential PET-OMat, screening and relaxations of candidate slabs, 5 runs: from 12 s (at most 96 atoms) to 16 min (at most 200 atoms, 9 faces) on 16 vCPUs (AMD EPYC), summing to 23 min.", "r²SCAN+U relaxation in a fixed cell, 11 runs (spin-polarised): from 2.2 min (64 atoms, 20 k-points, 6 steps) to 15 min (128 atoms, 12 k-points, cell with vacuum, 8 steps) on 16 vCPUs (AMD EPYC), summing to 69 min.", "r²SCAN+U single point, 19 runs (spin-polarised): from 38 s (64 atoms, 20 k-points) to 14 min (192 atoms, 10 k-points, cell with vacuum) on 16 vCPUs, summing to 1.7 h.", "r²SCAN+U single point, 3 runs (spin-polarised, cell with vacuum): from 21 min (128 atoms, 80 k-points) to 39 min (192 atoms, 30 k-points) on 32 vCPUs, summing to 87 min.", "r²SCAN+U single point with band energies, 4 runs (spin-polarised): from 25 s (64 atoms, 12 k-points, bands at 1 k-point) to 23 min (192 atoms, 10 k-points, bands at 14 k-points, cell with vacuum) on 16 vCPUs, summing to 57 min.", "HSE06 single point with band energies (64 atoms, 8 k-points, bands at 2 k-points, spin-polarised): 1.8 min on 32 vCPUs (AMD EPYC).", "HSE06 single point, 3 runs (spin-polarised, cell with vacuum): from 2.0 h to 5.1 h (both of those: 128 atoms, 3 k-points) on 32 vCPUs, summing to 9.2 h.", "Together these used 409 vCPU-hours.", "These runs were for 5 cuts of its faces together."]}}